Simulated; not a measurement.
{"formula": "PuZn3P3", "space_group": "Cmcm", "property": "magnetic ground state among collinear orders", "method": {"name": "r²SCAN", "program": "dft", "known_error": "On compounds of Ce, Yb and the actinides in our tests, it told rightly whether a magnet has a net moment or is an antiferromagnet in 29 of 41, and gave moments to 30 of 43 that have no magnetic order."}, "notes": ["The moments are spins alone, and a site's is that within a sphere whose radius is about 0.4 of its atom's shortest bond.", "The values with spin–orbit coupling rest on a further run, with no atom moved and the spins started along c. All the others leave it out. A small change in an actinide's spin doesn't show that the coupling matters little.", "A partly filled 5f shell has several states in r²SCAN, and a calculation can end in one that is up to 0.1 eV per atom above the lowest, with another gap and another ranking of the magnetic orders. An order of the 5f electrons can distort a crystal far more here than it really does: in our tests it strained a cubic one by 3.5%.", "The moments on plutonium are the spins alone, without the orbital moment, which opposes the spin and is usually as large or larger. The real moments on plutonium, and their order, may be quite different, or they may vanish. With five 5f electrons plutonium's real moment is about 1 μB at most, and with six it is zero, so a larger spin here doesn't mean a larger real moment."], "caution": "Some of these results are doubtful; see the notes after them.", "structure": {"cell": {"a": 4.002, "b": 6.933, "c": 19.69}, "sites": [["Pu", "4a", 0, 0, 0], ["Zn", "4c", 0, 0.3715, 0.25], ["Zn", "8f", 0, 0.3368, 0.6292], ["P", "4c", 0, 0.7068, 0.25], ["P", "8f", 0, 0.3321, 0.0861]], "relaxed_in": "r²SCAN", "starting_structure": "a guess, made by putting other elements into another crystal's structure, and relaxing or resizing it with learned potentials"}, "values": {"magnetic_order": "antiferromagnetic", "kind_of_order_is_decided_in_this_method": true, "net_moment_μB_per_formula_unit": 0.0, "site_moments_μB": {"Pu": [4.77, -4.77]}, "with_spin_orbit": {"sizes_of_spin_moments_μB": {"Pu": 4.56}}, "without_it_on_the_same_k_points": {"sizes_of_spin_moments_μB": {"Pu": 4.77}}, "list_of_orders_from_another_structure_or_filling": [{"order": "the ground state's order (spins opposed in 2/3 of the Pu–Pu pairs at 4.00 Å, 2/3 at 6.94 Å and all at 9.82 Å)", "energy_meV_per_magnetic_atom": -113}, {"order": "spins opposed in 2/3 of the Pu–Pu pairs at 4.00 Å, 2/3 at 6.94 Å and half at 9.82 Å", "energy_meV_per_magnetic_atom": -112}, {"order": "spins opposed in 2/3 of the Pu–Pu pairs at 4.00 Å, 2/3 at 6.94 Å and none at 9.82 Å", "energy_meV_per_magnetic_atom": -112}, {"order": "spins opposed in 2/3 of the Pu–Pu pairs at 4.00 Å, 1/3 at 6.94 Å and all at 9.82 Å", "energy_meV_per_magnetic_atom": -103}, {"order": "parallel spins", "energy_meV_per_magnetic_atom": 0}]}, "ground_state": {"method": "r²SCAN", "program": "dft", "energy_above_hull_meV_per_atom": 0}, "notes_on_the_results": {"notes": ["By their coarse meshes of k-points, the list's energies can be several meV off.", "The crystal's relaxation began in space group P6_3/mmc with 14 atoms in the primitive cell, and didn't keep that symmetry.", "Spins are opposed in 2/3 of the Pu–Pu pairs at 4.00 Å. The spins form alternating (011) layers, 3.3 Å apart. In the usual hexagonal axes of the undistorted crystal, they are (102) layers.", "This is the lowest state found from eight collinear starts. The list's distances and energies, per Pu, are from rougher runs with fewer k-points, on the structure to which parallel spins first relaxed. With the two compared states relaxed and with the full k-points, this state lies 12.8 meV per Pu below parallel spins. The list leaves out further states, from −102 up.", "Parallel spins gain 108 meV per Pu by a distortion that changes the crystal's symmetry, to which an opposed order led, and the comparison allows for that. Much of that gain may come from another filling of the f orbitals, and not from the atoms' moves.", "The list is from before parallel spins gained 108 meV per Pu, so its differences hold much of that gain, and aren't couplings of the spins.", "The ground state's band edges weren't searched for again with spin–orbit coupling, so its gap with that may be too wide.", "In r²SCAN, a gap as narrow as this crystal's is often half the real one, or less."]}}